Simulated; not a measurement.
{"title": "Selective deposition: a molecule's loss from a full layer of SiMe₃(NHSiMe₃) [hexamethyldisilazane] on bare Mo(110), by heat", "notation": "A star marks what is bound to the surface. Where an atom or a bond is called the face's, it may be the layer's.", "scope": "Only a few sorts of loss were searched, and “the by-product” is whatever leaves the layer. The molecule's going back as it came isn't among them. What a scission leaves on the metal wasn't followed further.", "series": [{"series": "Selective deposition: a molecule's loss from a layer of SiMe₃(NHSiMe₃) [hexamethyldisilazane] on each surface, by heat", "what_changes": "the surface"}, {"series": "Selective deposition: a molecule's loss from a layer of each inhibitor on bare Mo(110), by heat", "what_changes": "the inhibitor"}], "method": {"slab": "The slab was cut from the bulk crystal, with 4 atomic layers. The lowest 2 are held at the bulk's places. Its pattern was then repeated in a wider cell. It carries a layer of SiC₃H₁₀N and SiC₃H₉ from SiMe₃(NHSiMe₃), held by N–Mo bonds (SiMe₃(NHSiMe₃) → SiC₃H₁₀N* + SiC₃H₉*), with 2 in the cell, or 1.3 per nm². Learned potentials proposed that packing, and it's full by our own criterion. For each sort of loss up to three molecules were tried, from the half that the potential finds better held (or the nearest pairs, for a disulfide), and the easiest is given. A weaker one may go sooner, and the last ones later. For this record DFT relaxed all but the 44 held atoms of the slab's 144 (Mo₈₈Si₄C₁₂H₃₈N₂), in a periodic cell of 12.96 by 13.34 Å at 117° (1.54 nm²) that is 27.5 Å high.", "dft": "Plane-wave PAW DFT, with a cutoff of 510 eV (around which the plane waves fade out), a 2×2 mesh of k-points shifted from Γ by 0.5 and 0.5 of a step, Gaussian smearing of 0.2 eV and a dipole correction. Structures were converged on r²SCAN+rVV10's own forces, to 0.03 eV/Å unless a doubt says otherwise, by our optimiser, in which a learned potential only chooses the next point. Each energy is then a single point with a search for lower electronic states, magnetic ones included. The values in optB88-vdW, rev-vdW-DF2 and RPBE are such single points on r²SCAN+rVV10's structures, and not those methods' own minima or saddles. RPBE has no dispersion term, so can put a state that dispersion binds, as it does a large adsorbed molecule, far too high.", "search_for_reactions": "The sorts of reaction were chosen by rule, from the molecule's groups and the face's sites. Each was searched with the potential PET-MAD (PET-MAD-S 1.6, learned from r²SCAN without spin), with D3(BJ) added, from many conformers at a few sites of each kind, by climbing from half-made bonds and by driving them. DFT followed the likeliest paths of the likeliest sorts, going by their tops and by how firmly their products are held. A product is its own path's, and a lower one may lie at another site. A saddle has a negative curvature in DFT, and was followed down on both sides. No barrier was searched for between the layer and a path's own start. A lower path, or another reaction altogether, may exist.", "warnings": "The optimiser's points go through the program's interface for dynamics, which can warn of a trajectory's energy whenever the search jumps to an unrelated structure. A real change of electronic state at a given structure shows against its single point, and is then listed as a doubt.", "states": "All of these are r²SCAN+rVV10's, unless a key names another method. An atom's number is its place in the cell, and a bonded neighbour is any atom within about 1.3 times the sum of the covalent radii, which at a saddle can be a mere contact. Energies count from the surface before the step, with any arriving gas far away. An imaginary wavenumber is from DFT's curvature along a direction that the optimiser's model gave, so its size is a lower limit. The dipole is the whole cell's, and is positive where its positive end is on top. Lists of vibrations hold the other atoms still, and so can give a smaller imaginary one. Positions are those of the molecule and the atoms that hold it, with the vacuum along +z."}, "known_errors": ["This method's transition states missed our check against measurements: r²SCAN+rVV10 put 18 of 19, mostly of small molecules on silicon and metals, lower against the gas than experiments do, and was off by 0.38 eV on average (76% of their mean size, or 3.7 decades in a rate at 250 °C), and rev-vdW-DF2 by 0.30 eV (59%). A second check judged r²SCAN+rVV10's mean errors by pass marks that we fixed beforehand. Its measurements are mostly of small molecules, and its desorptions mostly of weakly bound ones, near 200 K. The 55 free-energy barriers to desorption from metals were 22% off, mostly too high, which passes, but is no better than guessing one value for all (rev-vdW-DF2 was 30% off, mostly too low, and misses). Without Au and Ag r²SCAN+rVV10's error is 32%, which would miss. The 31 on bare oxides and graphite were 18% off, which passes (rev-vdW-DF2 was 29% off, and misses). The 20 prefactors of desorption were 1.5 decades off, mostly too high, which only just passes, but is no better than guessing one value for all. The 16 free-energy barriers to a first reaction on metals were 26% off, mostly too low, which misses (rev-vdW-DF2 was 26% off, mostly too low, and misses). The 14 free-energy barriers to a layer's decomposition on metals were 51% off, mostly too high, which misses, and is no better than guessing one value for all (rev-vdW-DF2 was 50% off, and misses). The worst was four times too high, in a perfect layer that left its fragments no free site, and 3 more layers gave no value. The 10 chances that a precursor reacts at a collision were 4.2 decades off, too high in 8, which misses, and is no better than guessing one value for all (rev-vdW-DF2 was 4.0 decades off, too high in 8, and misses). About half of those references are our estimates from the dose that saturates a face, whereas the calculation is for its best site. The 12 chances that H₂ or CH₄ reacts at a collision with a metal were 1.6 decades off, too high in 12, which passes (rev-vdW-DF2 was 1.0 decades off, too high in 10, and passes). The 43 full layers' densities were 27% off, which misses. On metals the outcome was right for 42 of 43 molecules that react on heating, and 18 of 27 that leave whole, which misses. Another 5 of its slowest cases hadn't ended. No rate was checked for a precursor of Mo, Ru or Hf, on a native oxide, or for any precursor on a layer.", "Outside the rates, energies are electronic ones, extrapolated to no smearing, with no zero-point, thermal or entropy terms and no spin–orbit coupling. They hold for this slab and coverage, and the slab's size wasn't varied for this case.", "The layer is one small, perfect patch, and its neighbours' rearranging adds noise to every energy. A molecule beside a gap, a step or an earlier loss may go much sooner. One that has made further bonds to the face or to its neighbours, which this layer leaves out, may go much later.", "These are calculated steps on ideal slabs, and no forecast of whether or where a film grows, even where the methods agree. A rule that we built on such steps called 22 of 50 published cases of selective deposition rightly (44%), where always saying “no selectivity” gets 25."], "doubts": ["Only the scission of one of each molecule's Si–C bonds was searched. Its other bonds may part far sooner.", "Some of these results are doubtful; see the notes after them."], "reactions": [{"sort": "Si–C scission", "equation": "C₃H₁₀NSi* → CH₃* + C₂H₇NSi*", "reacting_bonds": {"where_the_path's_search_began": "with the C brought to a Mo atom bonded to ten Mo, for the first molecule that was tried", "bonds_to_break": ["Si90–C91"], "pairs_that_the_search_drew_together": ["C91–Mo72", "Si90–Mo72"]}, "outcome": "One saddle was found on the path.", "values": [{"quantity": "energy of the highest saddle, from the surface before it", "eV": {"r²SCAN+rVV10": 0.85, "optB88-vdW": 1.04, "rev-vdW-DF2": 0.86, "RPBE": 1.32}, "agreement": "The slab's 3 methods with dispersion agree on the sign, and span 0.19 eV, or 22% of r²SCAN+rVV10's value. RPBE, without dispersion, has the same sign as r²SCAN+rVV10."}, {"quantity": "reaction energy with all the products on the surface, from the surface before it", "eV": {"r²SCAN+rVV10": -0.58, "optB88-vdW": -0.27, "rev-vdW-DF2": -0.47, "RPBE": 0.03}, "agreement": "The slab's 3 methods with dispersion agree on the sign, and span 0.31 eV, or 53% of r²SCAN+rVV10's value."}], "states": [{"state": "the path's start", "is": "a minimum", "energy_eV": 0.0, "lengths_Å": {"Si90–C91": 1.87, "C91–Mo72": 3.73, "Si90–Mo72": 3.94}}, {"state": "the saddle", "is": "a saddle", "energy_eV": 0.85, "lengths_Å": {"Si90–C91": 2.15, "C91–Mo72": 2.43, "Si90–Mo72": 2.73}, "imaginary_wavenumber_per_cm": 333, "bonded_neighbours_Å": {"Mo72": "C91 2.43, 10 Mo at 2.68 to 3.17, Si90 2.73", "Si90": "N93 1.76, C92 1.90, C89 1.91, C91 2.15, Mo72 2.73", "C91": "H97 1.09, H99 1.10, H98 1.17, Si90 2.15, Mo72 2.43, Mo71 2.58"}, "bader_charges_e": {"Mo72": 0.07, "Si90": 2.56, "C91": -0.71}, "work_function_eV": 3.37, "dipole_e_Å": 1.27, "other_bonds_since_the_reactants": "Mo71–C91 and Mo71–H98 formed"}, {"state": "the path's end", "is": "a minimum", "energy_eV": -0.58, "lengths_Å": {"Si90–C91": 3.39, "C91–Mo72": 2.48, "Si90–Mo72": 2.65}, "bonded_neighbours_Å": {"Mo72": "C91 2.48, Si90 2.65, 10 Mo at 2.74 to 3.17", "Si90": "N93 1.82, C89 1.90, C92 1.90, Mo72 2.65", "C91": "H97 1.11, H99 1.12, H98 1.12, Mo71 2.25, Mo76 2.34, Mo72 2.48"}, "bader_charges_e": {"Mo72": 0.16, "Si90": 1.94, "C91": -0.57}, "work_function_eV": 3.44, "dipole_e_Å": 1.21, "other_bonds_since_the_reactants": "Mo71–C91, Mo76–C91, Mo76–H98 and Mo87–N93 formed"}], "vibrations_at_its_top": {"method": "r²SCAN+rVV10, harmonic, with imaginary wavenumbers written as negative", "moving_atoms": "CH5MoNSi", "zero_point_energy_less_the_reactants_eV": -0.08, "wavenumbers_per_cm": [3368, 3053, 2990, 2640, 2037, 1511, 1343, 1184, 1145, 995, 946, 770, 721, 706, 598, 530, 466, 407, 385, 327, 320, 243, 221, 190, 172, 160, -316]}, "positions_Å": {"the saddle": "Mo71 1.94 13.47 12.64; Mo72 1.50 10.79 12.65; C89 3.21 10.77 16.72; Si90 2.62 10.11 15.03; C91 1.65 12.01 14.74; C92 1.69 8.58 15.66; N93 4.19 9.87 14.27; H97 2.51 12.61 15.05; H98 0.88 12.69 14.16; H99 0.99 11.89 15.61", "the path's end": "Mo71 1.95 13.49 12.60; Mo72 1.55 10.79 12.74; Mo76 -0.71 12.90 12.57; C89 3.20 11.28 16.18; Si90 2.94 9.96 14.84; C91 0.82 12.56 14.31; C92 2.47 8.47 15.93; N93 4.60 9.76 14.13; H97 1.48 13.23 14.89; H98 -0.22 12.80 14.65; H99 1.02 11.54 14.73"}}], "rates": {"about": "Rates are by transition-state theory, from each named method's energies on r²SCAN+rVV10's structures, with a value for each temperature. The spread is the range of the methods' logarithms. rev-vdW-DF2 and optB88-vdW are close kin, so their agreement shows little. Gases are ideal, with their translation, rigid rotation, symmetry number and spin. Calculated vibrations are r²SCAN+rVV10's harmonic ones, of the whole molecule and of the surface's light atoms that it engages. A small imaginary one counts as real, and any under 50 cm⁻¹ is raised to that. Estimated vibrations come from a rule of ours, which turns a gas's rigid motions into soft vibrations and is fitted to calculated ones, so their prefactors are only typical ones. On 919 calculated states, most of them outside that fit, it misses the free energy's thermal part by 12% on average (about 13-fold in a rate at 280 °C), and by far more with bulky ligands, so it's shifted to match a like calculated state where there is one. “At once” marks a constant over kT/h, about 10¹³ s⁻¹, where this theory fails and no spread is given. A reaction's rate is how fast an unreacted site is converted for good, if that were its only reaction. A product can fall back until its by-product leaves, or until a further step uses it up, which is assumed to take a second. Only the time that a site spends unreacted is counted, so a rate can exceed that step's. Tunnelling, other conformers and a weakly bound molecule's free gliding are left out, so the spread isn't the whole error. These are single steps on an ideal face, and not rates of growth.", "celsius": [150, 250, 350, 450], "reactions": [{"equation": "C₃H₁₀NSi* → CH₃* + C₂H₇NSi*", "note": "By r²SCAN+rVV10 at 350 °C its product mostly falls back, so its rate rests on the assumed further step, and would be higher if that is quicker, as when its parts move apart on the metal or one of them desorbs.", "vibrations": "calculated and estimated", "over_its_transition_state": {"log10_prefactor_per_second_at_250_C": 12.5, "arrhenius_activation_energy_eV_at_250_C": {"r²SCAN+rVV10": 0.78, "rev-vdW-DF2": 0.8, "optB88-vdW": 0.97}, "log10_rate_constant_per_second": {"r²SCAN+rVV10": [3.2, 4.9, 6.1, 7.0], "rev-vdW-DF2": [3.0, 4.8, 6.0, 6.9], "optB88-vdW": [0.9, 3.1, 4.6, 5.7], "spread": [2.3, 1.8, 1.5, 1.3]}}, "log10_reverse_rate_constant_per_second": {"r²SCAN+rVV10": [-4.1, -0.7, 1.5, 3.2], "rev-vdW-DF2": [-3.0, 0.1, 2.3, 3.9], "optB88-vdW": [-2.6, 0.4, 2.5, 4.1], "spread": [1.5, 1.1, 1.0, 0.9]}, "log10_rate_of_first_reaching_its_product_per_site_per_second": {"r²SCAN+rVV10": [3.2, 4.9, 6.1, 7.0], "rev-vdW-DF2": [3.0, 4.8, 6.0, 6.9], "optB88-vdW": [0.9, 3.1, 4.6, 5.7], "spread": [2.3, 1.8, 1.5, 1.3]}, "log10_rate_per_site_per_second": {"r²SCAN+rVV10": [3.2, 4.9, 4.6, 3.8], "rev-vdW-DF2": [3.0, 4.4, 3.7, 3.1], "optB88-vdW": [0.9, 2.5, 2.1, 1.6], "spread": [2.3, 2.4, 2.5, 2.2]}}]}, "notes_on_the_results": {"doubts": ["In C₃H₁₀NSi* → CH₃* + C₂H₇NSi* nothing was followed to the gas. Its products lie where the path ended, which may be far above their lowest places. So the molecule may decompose nearly as fast as it crosses that top."]}, "run_times": ["r²SCAN+rVV10 relaxation, with the learned potential PET-MAD choosing the steps (144 atoms): 206 s on 16 vCPUs (AMD EPYC).", "r²SCAN+rVV10 single point, with a search for lower electronic states, 4 runs (144 atoms): 1,040 to 2,300 s each on 16 vCPUs (AMD EPYC, Intel Xeon).", "search for the step's paths with the learned potential PET-MAD and D3(BJ) (144 atoms): 3,198 s on 32 vCPUs (Intel Xeon).", "r²SCAN+rVV10 search for saddles and their ends in the DFT code, with the learned potential PET-MAD choosing the steps (144 atoms): 2,345 s on 16 vCPUs (Intel Xeon).", "rev-vdW-DF2 single point, with a search for lower electronic states (144 atoms): 749 s on 16 vCPUs (AMD EPYC).", "optB88-vdW single point, with a search for lower electronic states (144 atoms): 649 s on 16 vCPUs (Intel Xeon).", "RPBE single point, with a search for lower electronic states (144 atoms): 588 s on 16 vCPUs (Intel Xeon).", "rev-vdW-DF2 single points on 2 structures in the DFT code, with a search for lower electronic states (144 atoms): 2,837 s on 16 vCPUs (Intel Xeon).", "optB88-vdW single points on 2 structures in the DFT code, with a search for lower electronic states (144 atoms): 1,941 s on 16 vCPUs (Intel Xeon).", "RPBE single points on 2 structures in the DFT code, with a search for lower electronic states (144 atoms): 3,058 s on 16 vCPUs (Intel Xeon).", "r²SCAN+rVV10 force constants by finite differences in the DFT code, 4 runs (144 atoms): 392 to 9,179 s each on 16 vCPUs (AMD EPYC, Intel Xeon)."]}